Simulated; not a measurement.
{"formula": "Ca4Pd2Ag3", "space_group": "P-3m1", "property": "electric field gradients and quadrupole couplings", "method": {"name": "r²SCAN", "program": "our DFT code", "known_error": "In our tests on 74 crystals, 83 quadrupole couplings of various elements lay typically 10% from the measured ones, and within 25% four times in five, though small ones can be far off."}, "notes": ["The gradients are for atoms at rest. Vzz is the tensor's principal value of largest size. A coupling is the size of eQVzz/h, for the isotope's tabulated quadrupole moment Q (Stone, IAEA, INDC(NDS)-0833, 2021). A site's number counts its element's sites in the structure's order.", "The gradient at Pd is what is left of large parts that cancel. In our repeats of gradients over 0.3 × 10²¹ V/m² that passed our other checks, our DFT code's and VASP's sizes differed by over a quarter at 3 of 36 sites of Pd and 12 of 55 of Pt."], "caution": "Some of these results are doubtful; see the notes after them.", "structure": {"cell": {"a": 4.897, "c": 9.902}, "sites": [["Ca", "2c", 0, 0, 0.3274], ["Ca", "2d", "1/3", "2/3", 0.1131], ["Pd", "2d", "1/3", "2/3", 0.8006], ["Ag", "1a", 0, 0, 0], ["Ag", "2d", "1/3", "2/3", 0.5119]], "relaxed_in": "r²SCAN", "starting_structure": "a calculated one from the Alexandria database"}, "values": {"sites": {"Ca1": {"Vzz_1e21_V_per_m2": 0.89, "asymmetry": 0.0, "Vzz_axis": "along c (along its bonds to Ag and Ca)", "isotope": "43Ca", "quadrupole_coupling_size_MHz": 0.875, "highest_NQR_line_MHz": 0.188}, "Ca2": {"Vzz_1e21_V_per_m2": 1.38, "asymmetry": 0.0, "Vzz_axis": "along c (towards a neighbouring Pd)", "isotope": "43Ca", "quadrupole_coupling_size_MHz": 1.37, "highest_NQR_line_MHz": 0.293}, "Pd": {"Vzz_1e21_V_per_m2": -6.33, "asymmetry": 0.0, "isotope": "105Pd", "quadrupole_coupling_size_MHz": 101, "highest_NQR_line_MHz": 30.3}, "Ag1": {"Vzz_1e21_V_per_m2": -4.16, "asymmetry": 0.0}, "Ag2": {"Vzz_1e21_V_per_m2": -0.59, "asymmetry": 0.0}}}, "ground_state": {"method": "r²SCAN", "program": "our DFT code", "energy_above_hull_meV_per_atom": 56, "magnetic_order": "none"}, "notes_on_the_results": {"notes": ["At Pd, Ag1 and Ag2, a coarser mesh of k-points may change the gradient by up to a quarter, or by 0.04 × 10²¹ V/m² where it is small."]}, "run_times": {"this_property": ["Our DFT code, r²SCAN single point with electric field gradients, 2 runs (9 atoms): 10 s (1,125 k-points) and 19 s (2,601 k-points) on 16 vCPUs (AMD EPYC)."]}}